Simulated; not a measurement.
{"material": "amorphous Ta₆₈Nb₁₈Al₁₄ oxide", "nominal_atomic_percent": {"Al": 4.17, "Nb": 5.36, "O": 70.24, "Ta": 20.24}, "how_its_cells_were_made": "The learned potential PET-MAD-S 1.6 cooled 6 melts of about 101 atoms (starting temperature 4000 to 4400 K) at 89 to 97 K/ps, with its pressure corrected to DFT's, to 45% of their starting temperature, and then to 300 K in a few ps. VASP, in r²SCAN+rVV10 without spin, then relaxed each glass's atoms and volume at 0 K. Springs kept the hot anions from pairing. So fast a quench leaves more disorder than a real glass has, and the composition may really crystallise or unmix.", "cell": "Number 2 of 6. One cell's values scatter about the glass's.", "atoms_in_the_cell": {"Al": 4, "Nb": 6, "O": 71, "Ta": 20}, "structure": {"method": "A learned potential's quench, last relaxed in r²SCAN+rVV10 by our DFT code.", "cubic_cell_side_angstrom": 11.337, "positions_angstrom": {"Al": [[10.73, 10.38, 9.77], [3.23, 1.15, 4.05], [6.72, 9.01, 11.13], [0.49, 10.59, 4.0]], "Nb": [[5.58, 0.32, 1.74], [2.09, 7.38, 3.75], [3.31, 6.43, 6.73], [2.88, 2.83, 6.68], [6.97, 4.57, 3.02], [0.17, 5.23, 1.36]], "O": [[1.11, 10.26, 1.11], [6.25, 8.82, 6.72], [0.53, 10.74, 8.41], [8.15, 8.04, 10.49], [7.12, 4.66, 5.01], [8.55, 8.39, 4.47], [3.04, 9.77, 7.76], [8.59, 2.57, 10.58], [6.66, 2.38, 9.0], [6.01, 9.01, 3.79], [6.89, 11.29, 5.2], [8.13, 6.14, 2.97], [3.11, 7.73, 5.31], [5.84, 9.88, 1.24], [1.15, 1.93, 6.77], [10.07, 0.91, 7.08], [3.71, 0.13, 0.77], [5.18, 11.19, 7.92], [0.69, 10.62, 5.8], [2.95, 2.12, 2.4], [9.81, 9.29, 8.68], [4.71, 2.83, 7.32], [0.34, 6.76, 4.56], [8.9, 5.53, 10.01], [4.17, 7.4, 7.97], [5.16, 3.73, 3.33], [9.96, 0.51, 10.27], [10.08, 1.82, 1.53], [10.05, 8.23, 2.31], [10.3, 11.22, 3.42], [9.1, 1.7, 4.9], [3.91, 4.62, 1.14], [1.27, 6.95, 1.81], [6.16, 4.6, 10.11], [3.47, 8.05, 2.53], [1.52, 4.19, 1.95], [10.44, 5.32, 2.78], [10.76, 4.07, 0.06], [6.7, 4.55, 1.18], [4.71, 0.42, 3.34], [3.14, 0.5, 5.72], [5.84, 0.54, 10.35], [7.91, 0.25, 8.22], [1.48, 6.71, 7.1], [2.98, 1.3, 8.26], [10.32, 6.7, 8.28], [8.83, 10.28, 6.12], [4.17, 2.69, 10.26], [6.07, 7.55, 0.68], [1.81, 0.25, 3.37], [8.13, 3.09, 2.95], [10.89, 9.03, 10.87], [5.76, 2.1, 1.04], [7.49, 0.41, 2.41], [9.0, 3.21, 7.99], [10.88, 6.79, 0.13], [0.02, 2.65, 9.25], [4.71, 5.28, 6.11], [7.14, 4.99, 7.79], [5.61, 9.11, 9.71], [6.9, 2.33, 6.33], [2.73, 5.55, 3.83], [2.58, 4.49, 7.24], [11.16, 4.38, 6.7], [9.4, 6.09, 5.51], [0.97, 9.0, 3.33], [10.73, 8.35, 6.33], [5.6, 6.27, 3.12], [3.07, 2.88, 4.76], [7.82, 10.51, 10.94], [1.07, 1.57, 0.16]], "Ta": [[9.73, 7.39, 9.98], [2.07, 0.55, 1.39], [7.87, 4.13, 9.39], [9.01, 1.28, 3.02], [5.34, 7.87, 2.34], [4.94, 1.55, 8.97], [7.15, 9.42, 5.17], [10.63, 2.22, 11.09], [8.13, 0.94, 6.34], [3.34, 3.99, 2.89], [10.46, 9.99, 6.99], [9.57, 6.88, 3.83], [5.27, 3.73, 0.2], [6.21, 4.13, 6.47], [7.77, 0.75, 9.99], [10.75, 2.69, 7.54], [4.96, 9.33, 8.06], [11.02, 6.3, 6.58], [2.09, 11.26, 7.18], [0.21, 8.5, 1.34]]}}, "density": {"method": "The volume that VASP's r²SCAN+rVV10 gave after the learned potential's quench.", "known_error": "It was 4% from the measured density (root mean square) in 45 oxide glasses and dense films.", "g_per_cm3": 6.18}, "thermal_conductivity": {"method": "Calculated by the harmonic theory of Allen and Feldman, in r²SCAN+rVV10 without spin, by our plane-wave PAW DFT code. That relaxed the cell's atoms again at its volume, to 0.003 eV/Å, and found its force constants by perturbation theory, at 500 eV and Γ. They were interpolated to 4×4×4 wavevectors, with the long-ranged forces of the Born charges. A mode's diffusivity sums its couplings to the others by the heat flux, and we gave that sum's delta function a Gaussian's standard deviation of 1.1 meV, which is four spacings of the lower half of the modes. The modes have Bose–Einstein statistics, and the structure is frozen at every temperature. Anharmonicity, the long free paths of sound waves, any electrons' heat and a film's interfaces are left out.", "known_error": "It usually reads low, and it failed its check on films. For about 55 bulk oxide glasses at room temperature, it gave a median 0.8 of the measured value, and 0.65 to 1.1 for eight in ten. About a quarter of those were measured as diffusivities, which we multiplied by our own heat capacities. For 19 oxide and nitride films the median was 0.8 too, but that range was 0.5 to 1.6, and it predicted the changes between one laboratory's films no better than assuming none. In–Zn and In–Ga–Zn oxides read 0.45 to 0.75, and no oxide of Hf or Zr could be checked. Other temperatures are nearly unchecked, and the cold values can be much lower still, as Si₃N₄'s was at 100 K.", "at_300_k_w_per_m_k": 0.674, "along_x_y_and_z_at_300_k_w_per_m_k": [0.686, 0.663, 0.674], "by_temperature_w_per_m_k": {"100 K": 0.356, "150 K": 0.479, "200 K": 0.565, "250 K": 0.628, "300 K": 0.674, "400 K": 0.736, "500 K": 0.772, "600 K": 0.794}}, "dielectric_response": {"method": "Perturbation theory in r²SCAN+rVV10 by our DFT code, on a shifted 2×2×2 mesh, with the ions' part from the harmonic modes at Γ. One soft mode can dominate that part in a cell.", "known_error": "These weren't themselves checked against measurements. In 356 oxide cells both constants were a median 2% above those of a method in VASP, whose static constant erred by about 25% against measured oxides. That one was 1.6 to 1.8 times too high for five of nine films with much La or Zr, and only 0.4 to 0.6 of the four highest measured constants, those of Nb₂O₅, SrTa₂O₆, LaLuO₃ and a bismuth borate.", "electronic_dielectric_constant": 4.03, "static_dielectric_constant": 16.9, "mean_born_charges_e": {"Al": 3.38, "Nb": 6.05, "O": -2.42, "Ta": 6.08}}, "run_times": ["r²SCAN+rVV10 relaxation, perturbation theory with a field and Allen–Feldman sums in our DFT code (101 atoms): 649 s on 16 vCPUs (AMD EPYC)."]}